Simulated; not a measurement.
{"film": "amorphous In–Ga–Zn oxide (In:Ga:Zn = 1:1:2)", "defect": "one F in place of an O", "series": "F atoms in place of O in amorphous In–Ga–Zn oxide (In:Ga:Zn = 1:1:2), from site to site", "method": "Plane-wave PAW DFT in our DFT code, at the one k-point (¼, ¼, ¼) and at the film's own fixed lattice. r²SCAN found the structures, with the middle of a smooth cutoff at 330 eV in the searches and then at 540 eV. HSE06, DD-PBE0 and HISS are single points at those structures, at 510 eV. DD-PBE0 has 1/ε∞ = 0.28 of exact exchange, by the film's calculated ε∞, and HISS is a double range-separated hybrid. An even number of electrons was relaxed without spin, and then tested for a lower magnetic state in r²SCAN, but not in the hybrids. \"HSE06, relaxed\" is no single point, but has each structure converged again in HSE06. At each charge DFT relaxed starting structures about the site. Where a first round of those gave a form of the wanted sort, with an even number of electrons, a learned potential proposed more. The lowest form of that sort was taken, which needn't be the lowest in the cell. Where hops were searched, it then settled, step by step, into any lower minimum that it reaches with its charge kept, either over less than 0.2 eV or, if that minimum is no hop away, by a way no higher than its lowest hop. The film wasn't annealed about it. At +1 it's the ion F⁻ at the chosen O's site, or within 2.5 Å of it. At −1, r²SCAN searched for a form that traps two further electrons on metals, of which one lies within 4.2 Å of that site or of the ion. Where there is none, or the level (+1/−1) lies over the conduction edge, it's a shallow donor as far as this search shows, and any such trap is at most metastable. Its starts had the ion at or beside its site, so that form and level are for an ion that has had no time to diffuse away. Parting into a neutral vacancy and a distant ion is often lower, and is estimated apart, where both were calculated. That adds the vacancy's formation energy to that of the added ion that is its cell's lowest in r²SCAN, with no interaction or barrier. Charge 0 wasn't searched, since all three traps of one electron that we tested gave it to the band in a larger cell. A formation energy has the Fermi level at the same method's conduction edge, counts F from ½F₂ and O from ½O₂ at rest, and has Kumagai and Oba's correction for a charge's images. A level (q/q′) is the Fermi level at which those charges' lowest forms tie. Unless they say otherwise, levels are counted from the same method's conduction edge in the perfect cell, with its atoms at rest, so a positive one is in the band. The valence edge is that cell's highest filled level, and a level under it means that the holes would rather be in the band. Two charges' forms may lie at different places, and what is calculated from both then includes the energy of that move. The edges are from a 2×2×2 mesh through Γ. Electrons that spread over more than a quarter of the atoms are the band's, and give no value. Atoms' charges and spins, lengths and harmonic wavenumbers are r²SCAN's, the last with all but the defect's own atoms held. A free energy adds the ideal gases, those atoms' modes and an O₂'s spin states, less the chosen O's three modes for each O of the film that those atoms include or replace, and no other change in the film's vibrations or edges. To see whether the glass itself had relaxed, each of r²SCAN's forms was undone and relaxed, which can miss a gain. A form one hop away wasn't, and may include one. It's the end of a hop that was recorded, and others may end lower. In, Ga and Zn count as bonded to O, F or N within 2.65, 2.35 and 2.5 Å, and to Cl within 0.35 more. Two anions are bonded within 2.1 Å, or 2.3 with Cl. A metal's count of O leaves out an added O₂. Its bond to O is broken or made if it passes that length by 0.15 Å on both sides. Coordinates are in Å from the middle of the defect's anions, or from the O that has most of a lone hole, as are a form's distances to the chosen site and to other forms. The film's change leaves out any atom that is added or taken out, with its bonds.", "film's_making": "The film is modelled by 8 cubic, periodic and stoichiometric cells of 162 atoms, with no surface and no hydrogen of their own. A learned potential cooled each from a melt, at 30 K/ps from 1,900 to 700 K, at no pressure. Most compositions were cooled more slowly, but those like this one then tend to crystallise. r²SCAN relaxed the cells to zero pressure, though a cube keeps a shear stress of about 1 GPa, and aged them: it put a vacancy (neutral, and +2) or a proton at each O, or a hydride beside each metal atom, relaxed, undid that and relaxed again, and kept any form that was over 0.04 eV lower with no O–O or metal–metal bond. A wider search can still find lower ones. A sputtered or ALD film isn't made so, and its structure may differ.", "known_errors": "At 30 sites of ten such defects in three compositions, r²SCAN's search was repeated with up to twice the starts and other random shakes. Of their 55 forms, 51 kept their energy within 0.05 eV. The other four differed by 0.3 to 0.5 eV (20 to 35% of r²SCAN's mean gap), two each way, so a search can miss a lower form. The two that fell were among the five traps beside F or Cl, so the level (+1/−1) may well be too high, there by 0.15 eV. In cells four times as large, relaxed again in r²SCAN at the lower cutoff and with no new search, 55 formation energies moved by 0.13 eV, and 39 levels by 0.12 (root mean squares; both about 9% of that gap). Those of charged added O, of two holes and of two trapped electrons moved by up to 0.5. At the same structures, 16 r²SCAN levels differed in VASP by 0.04 eV, and 47 formation energies by 0.08 (root mean squares; 3 and 6% of that gap). From each method's conduction edge, 27 two-electron levels of added O, and of N, F or Cl in an O's place, lay on average 0.60 eV higher in r²SCAN than in the RPA with G₀W₀'s edge, and 0.42 higher in HSE06 (20 and 14% of G₀W₀'s gap). DD-PBE0's and HISS's differed from the RPA's by 2 and 4% of it (root mean squares).", "lab_check": "No energy or level of this defect in an amorphous film was compared with a measurement, so those and their trends with composition are unchecked. In crystals, the enthalpies of making ZnF₂ and GaF₃ from their metals' oxides and F₂, with O₂ given off, were compared with measured ones, at 298 K and with r²SCAN's harmonic modes. HSE06's were 2.5% off (0.05 eV for each F; a root mean square), within our bar of 0.2 eV, r²SCAN's and DD-PBE0's 3%, and HISS's 6%. In crystalline In₂O₃ and ZnO, r²SCAN's search found no form that traps further electrons. That agrees with measured films of In₂O₃ and (Mg,Zn)O, in which F is a shallow donor, though most of their F gives no carrier. HSE06's gap of amorphous InGaZnO₄ is 21% under measured ones, and DD-PBE0's and HISS's are 8 to 9% over.", "cell": {"atoms": "In18 Ga18 Zn36 O90", "side_Å": 12.8, "film's_density_g/cm³": 5.67}, "site": "cell 6, site 156 (Ga2Zn), an O that was chosen at random, apart from its cell's others", "that_O_in_the_perfect_film": {"its_metals_(and_how_many_O_each_has)": "Ga at 1.84 Å (4 O), Ga at 1.88 Å (4 O), Zn at 1.97 Å (4 O)", "Bader_charge_e": -1.29, "electron's_potential_energy_over_the_mean_at_O_eV": 0.06, "atoms_within_3.5_Å_of_it_xyz": "O 0.00 0.00 0.00; Ga 1.04 1.02 1.13; Ga -1.30 -1.07 0.85; Zn -0.56 1.10 -1.53; O -1.99 1.95 -0.23; O 2.77 0.60 0.55; O -2.70 -1.04 -0.36; O 0.52 0.47 2.84; O -0.54 -2.76 0.96; O 0.50 2.84 0.96; O 2.14 -2.33 0.27; Zn 0.66 -3.10 -0.71; O -2.22 -0.53 2.34; Ga -3.09 0.68 -0.97; O -0.23 -2.43 -2.28; O -2.14 0.65 -2.56; Zn 3.23 -0.99 -0.61; O 0.39 2.59 -2.26"}, "cell's_gap_eV": {"r²SCAN": 1.37, "HSE06": 2.51, "DD-PBE0": 3.5, "HISS": 3.43, "HSE06, relaxed": 2.55}, "calculated_static_permittivity_in_the_correction": 11.5, "charges": [{"charge": "+1", "starting_structures": "35", "it_is": "a fluoride ion", "its_anions": [{"atom": "F", "its_metals_(and_how_many_O_each_has)": "Ga at 1.90 Å (3 O), Ga at 1.93 Å (3 O)", "Bader_charge_e": -0.77}], "from_the_chosen_site_Å": 0.38, "film's_change": {"furthest_move": "Zn by 1.76 Å", "move_over_0.5_Å": "2 Zn and 1 O", "bonds_broken": "1 Zn–O", "bonds_made": "2 Zn–O"}, "atoms_within_3.5_Å_xyz": "F 0.00 0.00 0.00; Ga 1.20 1.14 0.93; Ga -1.25 -1.25 0.77; O 0.61 0.47 2.56; O -2.46 -1.09 -0.60; O 2.81 0.63 0.20; O -1.88 2.13 -0.63; O -0.34 -2.82 0.77; O 0.62 2.90 0.75; O -2.16 -0.55 2.16; Ga -2.81 0.62 -1.19; O 2.23 -2.24 -0.06; Zn 0.81 -3.10 -1.03; O -0.03 -2.30 -2.57", "its_own_atoms'_wavenumbers_cm⁻¹": [465, 309, 188], "formation_energy_eV": {"r²SCAN": -0.97, "HSE06": -0.74, "DD-PBE0": -0.34, "HISS": -0.4, "HSE06, relaxed": -0.7}, "of_which_the_images'_correction_in_r²SCAN_eV": 0.11, "to_add_for_a_free_energy_eV": {"against": "1 bar of F₂ and 0.2 bar of O₂", "100 °C": -0.07}}, {"charge": "−1", "starting_structures": "41, of which 26 shared their charge with a band, or had no bond to hold it", "it_is": "a fluoride ion, with two electrons trapped near it", "its_anions": [{"atom": "F", "its_metals_(and_how_many_O_each_has)": "Ga at 1.93 Å (2 O), Ga at 2.01 Å (4 O)", "Bader_charge_e": -0.79}], "trapped_electrons": {"of_the_highest_filled_level": "Ga with 2 O has 20% (and gains 0.57 e), Ga with 4 O has 17% (and gains 0.51 e)", "closest_of_those_metals": "Ga–Ga at 2.43 Å, against 3.56 in the perfect film"}, "from_the_chosen_site_Å": 0.23, "film's_change": {"furthest_move": "Zn by 1.84 Å", "move_over_0.5_Å": "2 Zn, 2 Ga and 3 O", "bonds_broken": "1 Ga–O and 1 Zn–O", "bonds_made": "1 Ga–O and 2 Zn–O"}, "atoms_within_3.5_Å_xyz": "F 0.00 0.00 0.00; Ga 1.14 1.56 -0.02; Ga -1.13 -1.16 1.19; O 0.04 -0.37 2.62; O -2.46 -1.16 -0.28; O 2.84 0.68 0.03; O -2.05 2.04 -0.59; O 0.21 2.73 1.20; O -0.42 -2.87 0.94; Ga -2.97 0.45 -0.98; O 2.14 -2.36 0.00; Zn 0.57 -3.04 -0.88", "its_own_atoms'_wavenumbers_cm⁻¹": [386, 248, 187], "trapped_electrons'_Kohn–Sham_level_from_the_conduction_edge_eV": {"r²SCAN": -0.32, "HSE06": -0.94, "DD-PBE0": -1.83, "HISS": -1.48, "HSE06, relaxed": -1.03}, "formation_energy_eV": {"r²SCAN": 1.04, "HSE06": 1.02, "DD-PBE0": 0.66, "HISS": 0.99, "HSE06, relaxed": 0.99}, "of_which_the_images'_correction_in_r²SCAN_eV": 0.1, "to_add_for_a_free_energy_eV": {"against": "1 bar of F₂ and 0.2 bar of O₂"}}], "between_the_charges'_forms_in_r²SCAN_Å": {"+1 and −1": 0.3}, "levels_from_the_conduction_edge_eV": {"(+1/−1)": {"r²SCAN": 1.01, "HSE06": 0.88, "DD-PBE0": 0.5, "HISS": 0.69, "HSE06, relaxed": 0.84}}, "stablest_of_these_charges_at_the_conduction_edge,_before_any_hop": {"r²SCAN": "+1", "HSE06": "+1", "DD-PBE0": "+1", "HISS": "+1", "HSE06, relaxed": "+1"}, "those_methods_agree_on_it": true, "formation_energy_of_this_site's_bare_vacancy,_before_any_settling_elsewhere,_by_charge_eV": {"+2": {"r²SCAN": 3.11, "HSE06": 3.23, "DD-PBE0": 4.12, "HISS": 4.29, "HSE06, relaxed": 3.29}, "0": {"r²SCAN": 4.03, "HSE06": 3.99, "DD-PBE0": 4.07, "HISS": 4.5, "HSE06, relaxed": 3.99}}, "energy_of_filling_it_from_½F₂,_with_electrons_at_the_conduction_edge_eV": {"from charge 0 to +1": {"r²SCAN": -5.01, "HSE06": -4.73, "DD-PBE0": -4.4, "HISS": -4.9, "HSE06, relaxed": -4.69}, "from charge +2 to +1": {"r²SCAN": -4.09, "HSE06": -3.97, "DD-PBE0": -4.46, "HISS": -4.69, "HSE06, relaxed": -3.99}}, "if_it_parts_into_that_vacancy_and_a_distant_ion": {"added_ions_compared_in_this_cell": 2, "formation_energy_of_the_lowest_at_−1_eV": {"r²SCAN": -3.55, "HSE06": -3.56, "DD-PBE0": -4.02, "HISS": -4.22, "HSE06, relaxed": -3.59}, "its_sum_with_the_neutral_vacancy's_eV": {"r²SCAN": 0.48, "HSE06": 0.43, "DD-PBE0": 0.05, "HISS": 0.29, "HSE06, relaxed": 0.4}, "that_sum_over_the_searched_form_at_−1_eV": {"r²SCAN": -0.56, "HSE06": -0.59, "DD-PBE0": -0.61, "HISS": -0.7, "HSE06, relaxed": -0.59}, "level_(+1/−1)_with_that_sum,_from_the_conduction_edge_eV": {"r²SCAN": 0.73, "HSE06": 0.58, "DD-PBE0": 0.19, "HISS": 0.34, "HSE06, relaxed": 0.55}}, "notes": ["At charge +1, this is the form into which it settled while its hops were searched, 0.04 eV under the first search's lowest in r²SCAN. ", "At charge −1, in r²SCAN, the highest filled level lies within 0.55 eV of the conduction edge, so in a larger cell the band may take its electrons.", "At charge +1, the film doesn't go back once the defect is undone, but in r²SCAN stays 0.52 eV over where it began.", "In r²SCAN, HSE06, DD-PBE0, HISS and relaxed HSE06 it's a shallow donor here, unless the ion can leave its site behind, and this form at −1 is at most metastable."], "note_on_the_runs": "A run of rough relaxations has up to four, with the time of all and the steps of the longest.", "run_times": ["rough r²SCAN relaxations of a search, in our DFT code, 44 runs (162 atoms): 119 to 2,321 s each on 4 vCPUs (AMD EPYC, Intel Xeon).", "relaxations with a learned potential, and not DFT (162 atoms): 6 s on one shared H100.", "r²SCAN relaxation and single point, in our DFT code, 6 runs (162 atoms): 164 to 462 s each on 8 vCPUs (AMD EPYC, Intel Xeon).", "single points in HSE06, DD-PBE0, HISS, with the search for lower states, in our DFT code, 3 runs (162 atoms): 46 to 50 s each on one H100.", "HSE06 relaxation and single point, in our DFT code, 3 runs (162 atoms): 23 to 29 s each on one H100.", "r²SCAN force constants by finite differences, in our DFT code, 4 runs (162 atoms): 243 to 431 s each on 8 vCPUs (Intel Xeon).", "the molecule F₂ in each method, with its modes, in our DFT code (2 atoms): 385 s on 8 vCPUs (Intel Xeon).", "the molecule O₂ in each method, in our DFT code (2 atoms): 54 s on one H200.", "rough r²SCAN relaxations of a search, in our DFT code (162 atoms): 96 s on 8 vCPUs (Intel Xeon).", "r²SCAN relaxation and single point, in our DFT code (162 atoms): 12 s on one H200.", "single points in HSE06, DD-PBE0, HISS, with the search for lower states, in our DFT code (162 atoms): 47 s on one H200.", "HSE06 relaxation and single point, in our DFT code (162 atoms): 20 s on one H200.", "single points in r²SCAN, HSE06, DD-PBE0, HISS, with the search for lower states, in our DFT code (162 atoms): 113 s on one H200.", "single points in HSE06, with the search for lower states, in our DFT code (162 atoms): 34 s on one H200."]}